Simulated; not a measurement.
{"material": "amorphous Si₉₅Ge₅ oxide", "nominal_atomic_percent": {"Ge": 1.67, "O": 66.67, "Si": 31.67}, "how_its_cells_were_made": "The learned potential PET-MAD-S 1.6 cooled 6 melts of about 99 atoms (starting temperature 3800 to 4500 K) at 83 to 99 K/ps, with its pressure corrected to DFT's, to 45% of their starting temperature, and then to 300 K in a few ps. VASP, in r²SCAN+rVV10 without spin, then relaxed each glass's atoms and volume at 0 K. Springs kept the hot anions from pairing. So fast a quench leaves more disorder than a real glass has, and the composition may really crystallise or unmix.", "cell": "Number 4 of 6. One cell's values scatter about the glass's.", "atoms_in_the_cell": {"Ge": 2, "O": 66, "Si": 31}, "structure": {"method": "A learned potential's quench, last relaxed in r²SCAN+rVV10 by our DFT code.", "cubic_cell_side_angstrom": 11.737, "positions_angstrom": {"Ge": [[7.9, 1.5, 7.89], [9.52, 7.79, 8.99]], "O": [[4.69, 6.97, 7.68], [6.88, 3.49, 2.2], [9.07, 2.65, 0.76], [5.36, 11.26, 11.38], [6.31, 1.64, 8.7], [2.68, 2.64, 8.88], [5.09, 5.15, 1.0], [2.6, 8.85, 0.99], [7.63, 6.9, 5.39], [2.85, 8.41, 3.49], [0.11, 4.8, 4.08], [6.86, 8.5, 3.5], [7.14, 6.52, 11.23], [0.1, 6.42, 6.24], [3.67, 1.17, 4.2], [7.37, 8.71, 0.88], [1.57, 11.01, 0.17], [2.85, 2.52, 6.29], [5.04, 7.31, 5.06], [10.45, 6.42, 9.51], [2.5, 11.61, 6.18], [9.49, 3.5, 4.61], [1.69, 4.68, 7.5], [3.61, 9.14, 6.4], [0.96, 9.33, 10.07], [8.0, 2.65, 6.59], [1.3, 7.25, 8.37], [10.61, 2.8, 6.89], [2.08, 1.79, 2.09], [10.19, 4.84, 11.54], [0.72, 9.75, 2.53], [6.92, 3.73, 11.38], [9.82, 4.58, 2.26], [1.25, 9.6, 5.14], [10.77, 8.8, 8.35], [6.97, 1.23, 0.77], [2.48, 4.06, 0.89], [6.42, 5.86, 3.31], [2.97, 6.4, 1.87], [6.0, 8.87, 10.37], [9.16, 5.04, 6.72], [0.41, 7.5, 3.8], [3.51, 9.75, 10.34], [5.65, 5.24, 9.56], [6.64, 5.31, 7.16], [8.34, 7.33, 7.81], [5.22, 10.86, 8.75], [4.85, 0.77, 6.62], [2.66, 6.71, 6.1], [9.93, 6.19, 4.34], [4.62, 1.1, 1.71], [4.96, 8.24, 1.82], [4.26, 4.33, 7.56], [1.37, 9.79, 7.65], [8.32, 4.87, 9.6], [0.25, 1.59, 8.87], [2.19, 0.09, 9.56], [2.9, 11.08, 2.46], [6.14, 10.69, 2.07], [9.34, 1.56, 8.85], [7.32, 11.68, 7.26], [1.59, 2.08, 11.17], [4.28, 4.24, 3.0], [10.74, 3.81, 9.27], [11.71, 3.09, 1.16], [8.63, 8.52, 10.3]], "Si": [[5.79, 4.66, 2.43], [7.97, 6.15, 6.77], [6.48, 7.14, 4.31], [5.81, 0.3, 7.83], [1.68, 1.61, 9.63], [7.27, 8.14, 11.1], [10.25, 3.74, 0.96], [6.96, 5.08, 10.49], [9.9, 4.98, 9.97], [5.78, 0.18, 1.06], [5.29, 5.48, 8.0], [1.9, 10.22, 1.53], [2.06, 10.47, 10.44], [3.59, 4.93, 1.65], [10.69, 2.42, 8.47], [1.53, 2.74, 0.89], [1.29, 8.82, 3.75], [2.24, 10.03, 6.33], [1.46, 6.24, 7.1], [2.86, 3.54, 7.54], [10.22, 4.67, 3.78], [6.34, 9.07, 2.07], [0.64, 8.73, 8.6], [7.45, 2.77, 0.84], [3.48, 1.1, 5.81], [3.4, 7.93, 2.04], [4.03, 7.56, 6.3], [5.06, 10.17, 10.21], [9.32, 3.51, 6.21], [11.53, 6.32, 4.67], [3.31, 0.9, 2.65]]}}, "density": {"method": "The volume that VASP's r²SCAN+rVV10 gave after the learned potential's quench.", "known_error": "It was 4% from the measured density (root mean square) in 45 oxide glasses and dense films.", "caution": "Some of these results are doubtful; see the notes after them.", "g_per_cm3": 2.13, "notes_on_the_results": {"caution": ["In this cell, 12% of the volume lies over 2.2 Å from any atom, where another cell of this glass has 4%. Such holes can put the density, the conductivity and the dielectric constants far under a dense film's."]}}, "thermal_conductivity": {"method": "Calculated by the harmonic theory of Allen and Feldman, in r²SCAN+rVV10 without spin, by our plane-wave PAW DFT code. That relaxed the cell's atoms again at its volume, to 0.003 eV/Å, and found its force constants by perturbation theory, at 500 eV and Γ. They were interpolated to 4×4×4 wavevectors, with the long-ranged forces of the Born charges. A mode's diffusivity sums its couplings to the others by the heat flux, and we gave that sum's delta function a Gaussian's standard deviation of 1.5 meV, which is four spacings of the lower half of the modes. The modes have Bose–Einstein statistics, and the structure is frozen at every temperature. Anharmonicity, the long free paths of sound waves, any electrons' heat and a film's interfaces are left out.", "known_error": "It usually reads low, and it failed its check on films. For about 55 bulk oxide glasses at room temperature, it gave a median 0.8 of the measured value, and 0.65 to 1.1 for eight in ten. About a quarter of those were measured as diffusivities, which we multiplied by our own heat capacities. For 19 oxide and nitride films the median was 0.8 too, but that range was 0.5 to 1.6, and it predicted the changes between one laboratory's films no better than assuming none. In–Zn and In–Ga–Zn oxides read 0.45 to 0.75, and no oxide of Hf or Zr could be checked. Other temperatures are nearly unchecked, and the cold values can be much lower still, as Si₃N₄'s was at 100 K.", "at_300_k_w_per_m_k": 0.862, "along_x_y_and_z_at_300_k_w_per_m_k": [0.789, 0.873, 0.924], "by_temperature_w_per_m_k": {"100 K": 0.459, "150 K": 0.619, "200 K": 0.727, "250 K": 0.804, "300 K": 0.862, "400 K": 0.94, "500 K": 0.989, "600 K": 1.02}}, "dielectric_response": {"method": "Perturbation theory in r²SCAN+rVV10 by our DFT code, on a shifted 2×2×2 mesh, with the ions' part from the harmonic modes at Γ. One soft mode can dominate that part in a cell.", "known_error": "These weren't themselves checked against measurements. In 356 oxide cells both constants were a median 2% above those of a method in VASP, whose static constant erred by about 25% against measured oxides. That one was 1.6 to 1.8 times too high for five of nine films with much La or Zr, and only 0.4 to 0.6 of the four highest measured constants, those of Nb₂O₅, SrTa₂O₆, LaLuO₃ and a bismuth borate.", "electronic_dielectric_constant": 2.05, "static_dielectric_constant": 3.55, "mean_born_charges_e": {"Ge": 2.93, "O": -1.57, "Si": 3.16}}, "run_times": ["r²SCAN+rVV10 relaxation, perturbation theory with a field and Allen–Feldman sums in our DFT code (99 atoms): 809 s on 16 vCPUs (AMD EPYC)."]}